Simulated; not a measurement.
{"formula": "ZrO2", "space_group": "P2_1/c", "property": "point defect", "of": {"defect": "Al on Zr's site"}, "method": {"name": "HSE06 supercell at one k-point, with the atoms relaxed from where r²SCAN left them after a search in PBEsol, and corrected for its size, with r²SCAN's changes of energy in a larger supercell of 144 atoms", "program": "VASP 6.6.1, with our DFT code for the band gap and the permittivities, and pydefect 0.10.1 for the correction", "known_error": "Only two deep acceptors' levels were checked, which were 0.06 and 0.13 eV deeper than measured; those tests had no larger supercell and no relaxation in the hybrid."}, "notes": ["Charges from +1 to −1 were calculated, in a supercell of 72 atoms whose images lie 9.6 Å apart. There, at one mean-value k-point, away from Γ, VASP relaxed 28 defect structures with PBEsol, and then, with r²SCAN, the best at each charge that the defect held. A relaxation stops, often at its first step in the second functional, once it is predicted to gain under 4 meV more in the first or 8 meV in the second, and that gain is counted. One that runs out of steps may have up to 50 meV left. The size correction (after Kumagai and Oba) uses a static permittivity of 17 to 23 by axis.", "This Al has no valence electron left to give once the defect's charge is −1, so at +1 the further holes are on the host's atoms, some of which may have formed a new bond. Only the nearest neighbours are listed, so longer bonds may be left out.", "The remaining notes are on the crystal's structure and ground state.", "The gap in r²SCAN is typically 20 to 30% too narrow, by our tests."], "caution": "Some of these results are doubtful; see the notes after them.", "structure": {"cell": {"a": 5.154, "b": 5.225, "c": 5.332, "beta": 99.41}, "sites": [["Zr", "4e", 0.2239, 0.0422, 0.2903], ["O", "4e", 0.0503, 0.7427, 0.5222], ["O", "4e", 0.4313, 0.1674, 0.6551]], "relaxed_in": "r²SCAN", "starting_structure": "a measured one from the Crystallography Open Database"}, "values": {"host_band_gap_eV": 5.26, "stable_charges": [1, -1], "transition_levels": [{"charges": "+1/-1", "above_valence_band_eV": 1.3, "below_conduction_band_eV": 3.95}]}, "ground_state": {"method": "r²SCAN", "program": "our DFT code", "energy_above_hull_meV_per_atom": 0, "magnetic_order": "none"}, "notes_on_the_results": {"notes": ["VASP then relaxed the perfect cell and three of the defect's structures in HSE06, on the same lattice. The perfect cell's atoms moved by up to 0.01 Å, which gained 0.03 eV, and the defect's structures were given the same moves beforehand. The valence-band top is the perfect cell's highest level, moved by r²SCAN's step from its k-point to the true top. The gap of 5.26 eV is HSE06's by our DFT code on r²SCAN's structure, plus the 0.05 eV by which relaxing widened it at the cell's k-point.", "With r²SCAN, VASP also relaxed the states that are stable or nearly so in a larger supercell, of 144 atoms whose images lie 12.5 Å apart, and corrected them likewise. That changed their energies by +0.06 eV at +1, +0.02 eV at 0 and +0.03 eV at −1. HSE06 wasn't run in that cell, and its energies at those charges are given the same changes.", "As the Fermi level rises through the gap, the defect's charge goes from +1 to −1. (+1/−1) lies 1.30 eV above the valence-band top and 3.95 eV below the conduction-band bottom. It takes more than one electron at once (negative U), and there the charge 0 lies 0.35 eV higher.", "Counting from the valence-band top, the study from r²SCAN's energies, in HSE06's gap of 5.21 eV on r²SCAN's structure, has (+1/−1) at 1.14 eV.", "At a charge of −1, it has 6 O at 1.87 to 2.15 Å, where Zr had 7 O at 2.05 to 2.27 Å. At a charge of +1, it has 6 O at 1.83 to 2.34 Å, where Zr had 7 O at 2.05 to 2.27 Å, and lies 0.5 Å off the site, and one O atom has moved 1.1 Å off its site.", "The defect's own relaxation in HSE06 gained 0.03 eV at +1, 0.12 eV at 0 and 0.01 eV at −1.", "The following capture's numbers are only for information, and aren't settled, since one of its two states isn't counted as stable. At a charge of 0 the defect can capture an electron from the conduction-band bottom, which frees 4.30 eV. The atoms then move, by 2.6 amu^½ Å in mass-weighted distance, and give 1.41 eV to phonons, so the emission peaks at 2.90 eV. Of that relaxation, 0.36 eV is the correction for the cell's size, mostly for the ions' polarisation beyond it. The motion and its forces are only those within the cell. By the forces that set off that motion, the phonons' mean energy is 52 meV, and so the Huang–Rhys factor is 27. That makes the band 0.64 eV wide at half its height in the cold, and 0.73 eV at 300 K. The two states' parabolas cross 1.5 eV up, which is the classical barrier to capture without light. Any error in HSE06's gap passes into these energies. This capture is at the level (0/−1), 0.95 eV above the valence-band top and 4.30 eV below the conduction-band bottom. That isn't among the levels above, since the state at a charge of 0 misses being stable by 0.35 eV where it comes nearest. In that state, with one unpaired electron and 79% of the atoms' spin on one O, it has 6 O at 1.86 to 2.07 Å, where Zr had 7 O at 2.05 to 2.27 Å, and lies 0.4 Å off the site.", "HSE06 often makes so wide a gap too narrow, by a few tenths of an eV or, in the widest, by over 2 eV, so levels may lie further from one edge or both than is given, and one just inside the true gap may be missed."]}, "run_times": {"this_property": ["Our DFT code, r²SCAN single point (12 atoms, 72 k-points): 8 s on 4 vCPUs (AMD EPYC).", "Our DFT code, HSE06 single point with band energies (12 atoms, 40 k-points, bands at 5 k-points): 29 s on 16 vCPUs (AMD EPYC).", "Our DFT code, r²SCAN single point with band energies (12 atoms, 126 k-points, bands at 4 k-points): 7 s on 4 vCPUs (AMD EPYC).", "Our DFT code, r²SCAN DFPT Γ-point phonons, permittivity and Born charges with their ground state (12 atoms, 72 k-points, further k-points of its own for the field's response): 28 s on 16 vCPUs (Intel Xeon).", "pydefect, finite-size charge corrections, 32 runs: 1 to 4 s each on 4 vCPUs, summing to 77 s.", "Its runs, timed or not, include those on the perfect crystal, and the semilocal search for the defect's structures."]}}